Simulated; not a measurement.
{"material": "amorphous SiO₂/largely crystalline HfO₂ with an oxide layer of 75% Mo and 25% Gd", "family": "dipole layers between amorphous silica and largely crystalline hafnia", "design": {"dopant": "Mo", "codopant": "Gd", "share": 25}, "added_cations_1e14_per_cm2": {"Gd": 1.81, "Mo": 5.44}, "method": "Learned potentials made this structure. NEP89 quenched the two films, and PET-MAD relaxed them, and then, with every mass set to 25 u, melted the middle of the stack at 5000 K, held it at 3200 K for 4.5 ps, cooled it to 1400 K in 9 ps and then to 100 K, and relaxed it. r²SCAN in VASP at 420 eV (PAW, Γ point, dipole correction) then relaxed it for up to 12 steps, towards 0.12 eV/Å. Atoms tagged 0 stayed where the potentials put them, and those tagged 2 moved as one body. A threshold shift is the vacuum step of a blank, which is the same stack with a layer of HfO₂, less this stack's. The learned potential is poor for open 4f shells, so it melted Y in place of Gd, and only the DFT relaxation tells the two apart. There Gd is trivalent, with its 4f electrons held in the core, so their levels are left out of the gap. Our DFT code has no PAW file of Eu, Gd or Yb with 4f in the core, so VASP calculated these cells. The undoped ones are our DFT code's.", "check_against_measurements": "This method missed its check: for six elements, differences between mean shifts were 0.32 V off, where 0.25 was allowed and predicting no change gives 0.44. That supports a large change's direction, and not its size. The other quantities are unchecked. Measured with Gd alone, in other stacks: about −0.35 V from a cap of unknown dose, though +0.11 V without the gate's silicon overlayer (Caraveo-Frescas et al., Applied Physics Letters, 2012). No measured shift was compared for Mo.", "limits": "There is no silicon channel, gate metal or fixed charge, and the layer was put at the interface by hand. The potentials have no explicit long-range electrostatics. PET-MAD's energies favour large dipoles more than r²SCAN's do, so it probably exaggerates differences between layers. The slab's free faces can set its gap. The melt's height is fixed by an assumed volume for each oxide, which the added thickness mostly repeats.", "note": "This is one small glass. Its step scatters from glass to glass by 0.6 to 1.2 V, depending on the layer, so only the mean of many is a prediction. A state's shares are of its weight inside VASP's PAW spheres, and another division would give other shares.", "zero_of_the_shifts": "The blank only adds HfO₂ to HfO₂, which should shift nothing, yet its vacuum step lies 0.26 ± 0.05 V from that of the stack with no layer, for an unknown cause. So the zero of these shifts is unsure by about that much, and those from the blank were mostly more negative than the measured ones.", "threshold_shift_of_all_cells_V": {"mean": -0.372, "standard_error": 0.076, "cells": 127, "mean_from_the_stack_with_no_layer": -0.111}, "r2SCAN": {"vacuum_step_hafnia_less_silica_eV": -1.107, "slab_gap_eV": 2.119, "highest_filled_state_shares": {"O": 0.92, "Si": 0.0, "Hf": 0.08, "Mo": 0.0, "Gd": 0.0}, "lowest_empty_state_shares": {"O": 0.22, "Si": 0.0, "Hf": 0.03, "Mo": 0.74, "Gd": 0.01}, "threshold_shift_V": -0.316, "largest_force_left_eV_per_angstrom": 0.184, "dopants": {"Gd": {"effective_coordination_number": 4.27, "oxygen_bond_angstrom": 2.22, "share_of_its_oxygens_on_Si": 0.4, "share_of_its_oxygens_on_Hf": 0.2}, "Mo": {"effective_coordination_number": 4.05, "oxygen_bond_angstrom": 1.794, "share_of_its_oxygens_on_Si": 0.19, "share_of_its_oxygens_on_Hf": 0.5}}, "Si_O_Si_bridges": 43, "oxygens_on_one_Si": 10, "O_O_bonds": 0}, "structure_from_the_learned_potentials": {"cell_angstrom": [10.5, 10.5, 31.0], "elements": "O O Si O O O O O O Si Si O Si Si Si O O O Si O O O Si O O O Si Si O O Si O O O Si O Si O O Si O O O O O Si O Si O Si Si O O Si Si Si O O O O O Si O O O O Si Si O O O O Hf Hf O Hf O O Hf O Hf O O Hf Hf O Hf O Hf O O O O O O Hf O O O O O Hf O Hf O O Hf Hf O O Hf O O O O O O O O O Hf O O O O Hf O O Hf Hf Hf O O Hf O Hf Hf O O O O O Hf O O O O Mo O O Mo O O O O O O O O O O Mo Mo Mo O O O O Mo O Gd O Gd", "tags": "10000100011111010100010000011110100100011101110110011100100100010010101011121212111122212122221111112211112121212221212212112212111122222222112211111111111111111111111111111", "positions_angstrom": [[5.103, 4.115, 10.438], [2.27, 1.735, 8.687], [4.449, 5.534, 6.49], [8.019, 7.15, 5.497], [8.524, 3.012, 6.722], [10.046, 5.302, 10.674], [5.318, 6.712, 5.749], [0.569, 9.319, 8.937], [6.514, 10.289, 7.987], [2.918, 0.769, 9.864], [2.491, 7.497, 12.087], [5.791, 8.75, 10.014], [1.906, 10.452, 12.734], [1.766, 3.73, 11.862], [6.81, 8.898, 8.805], [2.904, 0.666, 13.76], [5.598, 1.404, 6.124], [8.335, 9.033, 9.423], [6.651, 0.181, 6.389], [6.735, 7.722, 7.695], [9.37, 0.597, 8.141], [3.246, 3.086, 12.115], [8.494, 4.187, 7.834], [1.124, 5.967, 8.613], [9.398, 8.479, 7.188], [2.342, 7.92, 7.466], [1.857, 1.486, 7.099], [9.755, 3.693, 10.48], [4.289, 1.462, 10.41], [4.216, 4.725, 16.08], [7.366, 3.287, 12.467], [7.057, 4.287, 8.534], [3.603, 7.396, 15.607], [2.818, 5.676, 6.396], [5.484, 4.293, 8.879], [1.089, 4.16, 13.261], [4.62, 2.615, 6.622], [8.17, 0.663, 5.952], [8.886, 5.684, 7.418], [5.353, 8.323, 11.509], [2.219, 8.867, 12.859], [6.414, 7.178, 11.959], [1.88, 10.378, 6.868], [3.912, 7.568, 11.345], [0.568, 2.913, 11.072], [0.99, 5.921, 10.219], [4.791, 5.529, 8.085], [0.616, 4.167, 14.815], [5.301, 9.507, 12.584], [1.972, 9.331, 8.101], [1.638, 6.504, 7.146], [8.428, 3.14, 11.254], [8.447, 10.365, 14.848], [6.534, 6.237, 13.247], [9.27, 1.555, 6.818], [6.573, 7.714, 6.075], [1.295, 7.304, 10.995], [0.367, 1.914, 6.54], [4.869, 4.063, 5.89], [5.93, 2.493, 12.233], [4.868, 2.918, 8.224], [9.285, 6.987, 6.536], [3.149, 9.836, 9.093], [7.148, 4.839, 12.735], [9.59, 3.572, 8.862], [6.321, 9.27, 5.602], [4.619, 2.792, 11.276], [9.541, 9.507, 8.444], [2.013, 0.478, 11.192], [3.066, 2.214, 6.302], [2.125, 4.927, 10.825], [0.346, 6.641, 6.144], [5.016, 4.611, 21.393], [8.381, 4.502, 21.337], [2.873, 1.645, 17.905], [3.139, 0.82, 23.966], [4.338, 8.422, 18.915], [8.389, 9.912, 23.487], [4.943, 9.784, 21.38], [6.638, 7.507, 25.5], [9.98, 1.811, 20.161], [5.684, 2.026, 15.319], [10.198, 5.917, 21.842], [5.303, 4.939, 17.789], [10.139, 6.068, 23.977], [3.135, 4.694, 25.451], [8.392, 3.403, 25.073], [5.092, 9.422, 16.139], [4.89, 8.655, 25.071], [6.709, 5.739, 21.869], [1.39, 7.184, 23.685], [4.888, 1.939, 23.68], [4.89, 7.186, 23.682], [3.137, 9.944, 25.434], [5.668, 3.311, 18.807], [8.222, 9.652, 21.362], [6.871, 9.421, 18.188], [5.015, 5.836, 13.789], [10.179, 1.537, 18.223], [10.182, 0.495, 21.791], [10.138, 7.506, 25.5], [3.139, 6.067, 23.977], [3.065, 0.51, 21.837], [1.478, 4.228, 21.377], [3.272, 8.507, 21.311], [10.105, 3.384, 21.672], [6.638, 6.07, 23.974], [2.988, 1.578, 19.896], [10.143, 2.254, 25.494], [1.483, 0.207, 19.816], [8.389, 8.658, 25.072], [6.521, 8.64, 21.217], [8.394, 4.662, 23.494], [1.393, 1.938, 23.675], [1.385, 9.91, 23.487], [6.258, 6.808, 17.338], [6.641, 9.95, 25.443], [1.415, 5.487, 19.71], [4.894, 9.911, 23.488], [10.144, 4.696, 25.451], [1.412, 9.6, 21.399], [3.139, 2.25, 25.5], [8.381, 3.09, 19.84], [1.682, 5.256, 15.612], [4.885, 4.66, 23.494], [4.888, 3.403, 25.075], [4.925, 0.72, 19.904], [6.64, 4.697, 25.445], [3.124, 6.955, 20.006], [6.675, 1.9, 20.055], [1.128, 1.628, 17.018], [3.118, 5.811, 21.754], [8.388, 7.187, 23.683], [10.141, 0.819, 23.967], [6.639, 2.256, 25.496], [1.389, 8.654, 25.071], [6.639, 0.821, 23.968], [3.142, 7.504, 25.503], [10.138, 9.948, 25.442], [8.39, 1.938, 23.68], [3.018, 6.173, 17.905], [6.519, 3.264, 21.496], [1.392, 3.403, 25.073], [1.389, 4.659, 23.492], [10.03, 8.443, 21.783], [8.035, 1.843, 16.705], [8.954, 5.79, 19.777], [10.006, 7.185, 20.342], [0.318, 10.482, 13.227], [0.849, 2.681, 15.355], [5.578, 8.528, 17.601], [0.983, 3.785, 17.66], [7.325, 6.872, 14.453], [9.653, 4.741, 15.141], [3.437, 3.291, 21.128], [0.591, 10.361, 16.076], [1.193, 7.924, 19.923], [8.239, 0.566, 19.957], [1.314, 2.762, 20.034], [6.616, 0.616, 21.873], [6.981, 4.432, 16.443], [7.228, 2.802, 15.604], [1.35, 5.454, 17.735], [3.511, 5.921, 14.84], [2.523, 6.365, 13.279], [10.453, 6.494, 17.543], [9.897, 8.025, 15.027], [4.783, 5.723, 19.671], [10.031, 9.759, 14.771], [7.959, 2.67, 13.875], [8.56, 6.324, 16.023], [8.858, 8.338, 19.691], [4.864, 0.144, 14.288]]}, "structure_after_r2SCAN": {"cell_angstrom": [10.5, 10.5, 31.0], "elements": "O O Si O O O O O O Si Si O Si Si Si O O O Si O O O Si O O O Si Si O O Si O O O Si O Si O O Si O O O O O Si O Si O Si Si O O Si Si Si O O O O O Si O O O O Si Si O O O O Hf Hf O Hf O O Hf O Hf O O Hf Hf O Hf O Hf O O O O O O Hf O O O O O Hf O Hf O O Hf Hf O O Hf O O O O O O O O O Hf O O O O Hf O O Hf Hf Hf O O Hf O Hf Hf O O O O O Hf O O O O Mo O O Mo O O O O O O O O O O Mo Mo Mo O O O O Mo O Gd O Gd", "tags": "10000100011111010100010000011110100100011101110110011100100100010010101011121212111122212122221111112211112121212221212212112212111122222222112211111111111111111111111111111", "positions_angstrom": [[5.152, 4.114, 10.445], [2.27, 1.735, 8.687], [4.449, 5.534, 6.49], [8.019, 7.15, 5.497], [8.524, 3.012, 6.722], [10.091, 5.287, 10.685], [5.318, 6.712, 5.749], [0.569, 9.319, 8.937], [6.514, 10.289, 7.987], [2.937, 0.778, 9.853], [2.519, 7.568, 12.062], [5.749, 8.8, 9.962], [1.986, 10.519, 12.725], [1.815, 3.758, 11.841], [6.81, 8.898, 8.805], [3.055, 0.739, 13.672], [5.598, 1.404, 6.124], [8.333, 9.031, 9.424], [6.651, 0.181, 6.389], [6.735, 7.722, 7.695], [9.37, 0.597, 8.141], [3.299, 3.128, 12.126], [8.494, 4.187, 7.834], [1.124, 5.967, 8.613], [9.398, 8.479, 7.188], [2.342, 7.92, 7.466], [1.857, 1.486, 7.099], [9.802, 3.676, 10.473], [4.307, 1.475, 10.415], [4.418, 4.864, 15.929], [7.435, 3.287, 12.425], [7.057, 4.287, 8.534], [3.868, 7.544, 15.377], [2.818, 5.676, 6.396], [5.484, 4.293, 8.879], [1.116, 4.229, 13.207], [4.62, 2.615, 6.622], [8.17, 0.663, 5.952], [8.886, 5.684, 7.418], [5.407, 8.39, 11.478], [2.197, 8.923, 12.842], [6.519, 7.271, 11.858], [1.88, 10.378, 6.868], [3.956, 7.661, 11.361], [0.636, 2.918, 11.046], [1.026, 5.926, 10.217], [4.791, 5.529, 8.085], [0.764, 4.263, 14.79], [5.418, 9.604, 12.512], [1.972, 9.331, 8.101], [1.638, 6.504, 7.146], [8.487, 3.062, 11.218], [8.67, 10.644, 15.005], [6.673, 6.253, 13.084], [9.27, 1.555, 6.818], [6.573, 7.714, 6.075], [1.342, 7.323, 10.961], [0.367, 1.914, 6.54], [4.869, 4.063, 5.89], [5.962, 2.476, 12.263], [4.868, 2.918, 8.224], [9.285, 6.987, 6.536], [3.149, 9.836, 9.093], [7.219, 4.856, 12.498], [9.59, 3.572, 8.862], [6.321, 9.27, 5.602], [4.654, 2.804, 11.277], [9.541, 9.507, 8.444], [2.033, 0.507, 11.173], [3.066, 2.214, 6.302], [2.18, 4.931, 10.781], [0.346, 6.641, 6.144], [5.361, 4.984, 21.121], [8.679, 4.948, 21.092], [3.254, 2.159, 17.724], [3.467, 1.244, 23.696], [4.532, 8.77, 18.618], [8.717, 10.336, 23.218], [5.261, 10.179, 21.151], [6.966, 7.931, 25.231], [10.238, 2.277, 19.956], [5.863, 2.31, 15.4], [10.452, 6.383, 21.595], [5.429, 5.306, 17.661], [10.466, 6.492, 23.708], [3.463, 5.118, 25.181], [8.72, 3.827, 24.804], [5.323, 9.703, 15.886], [5.218, 9.079, 24.802], [7.022, 6.152, 21.599], [1.718, 7.608, 23.415], [5.215, 2.363, 23.411], [5.217, 7.61, 23.413], [3.465, 10.368, 25.164], [5.81, 3.791, 18.865], [8.541, 10.053, 21.111], [7.101, 9.754, 17.962], [5.142, 5.865, 13.58], [10.456, 1.833, 18.08], [10.558, 0.92, 21.502], [10.465, 7.93, 25.23], [3.467, 6.491, 23.708], [3.393, 0.903, 21.587], [1.837, 4.578, 21.175], [3.598, 8.896, 21.065], [10.407, 3.856, 21.405], [6.966, 6.494, 23.705], [3.372, 1.99, 19.685], [10.471, 2.678, 25.224], [1.985, 0.512, 19.472], [8.717, 9.082, 24.802], [6.843, 9.057, 20.972], [8.722, 5.086, 23.225], [1.721, 2.362, 23.406], [1.712, 10.334, 23.217], [6.454, 7.101, 17.141], [6.969, 10.374, 25.174], [1.748, 5.816, 19.532], [5.222, 10.335, 23.218], [10.472, 5.12, 25.182], [1.75, 10.025, 21.111], [3.467, 2.674, 25.231], [8.644, 3.539, 19.599], [1.875, 5.37, 15.487], [5.212, 5.084, 23.225], [5.216, 3.827, 24.806], [5.274, 1.101, 19.678], [6.967, 5.121, 25.176], [3.414, 7.336, 19.806], [6.977, 2.308, 19.897], [1.475, 1.795, 16.98], [3.437, 6.203, 21.525], [8.715, 7.611, 23.413], [10.469, 1.243, 23.698], [6.967, 2.681, 25.227], [1.717, 9.078, 24.802], [6.967, 1.245, 23.699], [3.469, 7.928, 25.234], [10.466, 10.372, 25.173], [8.718, 2.362, 23.411], [3.368, 6.328, 17.708], [6.875, 3.664, 21.345], [1.72, 3.827, 24.804], [1.717, 5.083, 23.222], [10.348, 8.88, 21.53], [8.148, 2.113, 16.821], [9.23, 6.226, 19.515], [10.298, 7.611, 20.094], [0.432, 10.661, 13.28], [1.1, 2.791, 15.324], [5.815, 8.846, 17.364], [1.15, 4.038, 17.565], [7.523, 6.808, 14.288], [9.795, 4.801, 15.173], [3.755, 3.69, 20.958], [0.878, 10.499, 16.112], [1.504, 8.297, 19.664], [8.546, 1.005, 19.766], [1.645, 3.062, 19.905], [6.925, 1.016, 21.631], [7.135, 4.685, 16.436], [7.422, 3.046, 15.632], [1.625, 5.682, 17.585], [3.692, 6.027, 14.692], [2.58, 6.404, 13.201], [10.77, 6.759, 17.342], [9.996, 8.221, 15.007], [5.094, 6.206, 19.496], [10.221, 9.962, 14.858], [8.045, 2.769, 13.847], [8.721, 6.503, 15.986], [9.171, 8.799, 19.435], [5.105, 0.48, 14.08]]}, "run_times": ["melt and quench of 2 cells with the learned potential PET-MAD, 64 runs (173 atoms): 2,677 to 6,083 s each on 4 vCPUs (AMD EPYC, Intel Xeon).", "r²SCAN relaxation in VASP, 128 runs (173 atoms): 1,698 to 10,120 s each on 16 vCPUs (AMD EPYC, Intel Xeon).", "HSE06 single point in VASP, 4 runs (173 atoms): 1,449 to 2,208 s each on 16 vCPUs (AMD EPYC, Intel Xeon)."]}